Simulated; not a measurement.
{"formula": "Lu3CuO6", "space_group": "P-1", "property": "orbital make-up of the electronic states", "method": {"name": "r²SCAN, with Löwdin's projections of the states", "program": "our DFT code", "known_error": "In our tests on 61 crystals, our DFT code and VASP agreed within 0.05 eV on a centre and 1 point on a share nine times in ten, but another choice of orbitals often changes a share by 10 to 60% of itself, and typically moves a centre by 0.1 eV, or by 0.3 for an early metal's d and 0.7 for a metal's p."}, "notes": ["Our DFT code projects the states on free atoms' orbitals, made orthogonal by Löwdin's method, and our own script averages over energy, so counts and shares are approximate.", "A shell's centre is the mean energy of the middle 80% of its filled states, over all its element's atoms, and its marks are the means around their 10% and 90% points. Its count includes its share of the bonds, so a formally empty shell has one too.", "What a shell has below the lowest energy that is counted, as in the 2s bands of N, O and F, is left out, so its count can be short.", "Energies are from the valence-band top, and states are counted down to −12 eV. A shell may have gaps between its marks, so its centre is a mean and needn't be a level. Weight in a distant band can pull a mark far out, and the centre too.", "The shares of the highest filled and the lowest empty state are means over any states that are degenerate with them. Those within 0.3 eV can differ, since a flatter band nearby can outweigh that state.", "The rest of the states lies in shells that aren't named, such as most elements' outer s, or in no orbital, as between the atoms. Most metals' empty p shells aren't projected on, so their neighbours' counts and shares take in part of that weight.", "The d shell of Lu is wide enough to take in part of the neighbours' states, so its weight in the filled states can be too high.", "r²SCAN puts Lu's filled 4f levels too high, so their centre is too shallow, and their share of the highest filled states can be too high.", "These states are calculated without spin–orbit coupling, which would split Lu 4f.", "The remaining notes are on the crystal's structure and ground state.", "In our tests on oxides and fluorides of Cu or Ag that is beyond divalent, the gap in r²SCAN was typically 45 to 65% narrower than HSE06's, which may itself be too wide."], "structure": {"cell": {"a": 3.459, "b": 5.314, "c": 6.786, "alpha": 90.28, "beta": 102.15, "gamma": 91.86}, "sites": [["Lu", "1a", 0, 0, 0], ["Lu", "2i", 0.3912, 0.4658, 0.7313], ["Cu", "1b", 0, 0, 0.5], ["O", "2i", 0.1253, 0.8111, 0.2967], ["O", "2i", 0.1551, 0.3019, 0.3939], ["O", "2i", 0.4742, 0.7417, 0.9729]], "relaxed_in": "r²SCAN", "starting_structure": "a calculated one, made by putting other elements into a structure from the Materials Project or the Crystallography Open Database and relaxing it with the learned potential PET-OMat"}, "values": {"filled_shells": {"Lu 5d": {"electrons_per_atom": 1.2, "centre_eV": -3.12, "lower_mark_eV": -5.0, "upper_mark_eV": -1.3}, "Lu 4f": {"electrons_per_atom": 14.0, "centre_eV": -2.07, "lower_mark_eV": -2.5, "upper_mark_eV": -1.5}, "Cu 3d": {"electrons_per_atom": 9.0, "centre_eV": -3.35, "lower_mark_eV": -5.4, "upper_mark_eV": -1.4}, "O 2p": {"electrons_per_atom": 4.9, "centre_eV": -2.59, "lower_mark_eV": -4.9, "upper_mark_eV": -0.7}}, "shares_within_0.3_eV_of_the_valence_band_top_percent": {"O 2p": 75, "Lu 4f": 20, "Lu 5d": 3, "the rest": 2}, "shares_within_0.3_eV_of_the_conduction_band_bottom_percent": {"O 2p": 49, "Cu 3d": 37, "Lu 5d": 6, "Lu 4f": 1, "the rest": 7}, "shares_of_the_highest_filled_state_percent": {"O 2p": 77, "Lu 4f": 19, "Lu 5d": 2, "the rest": 2}, "shares_of_the_lowest_empty_state_percent": {"O 2p": 45, "Cu 3d": 38, "Lu 5d": 9, "Lu 4f": 1, "the rest": 8}}, "ground_state": {"method": "r²SCAN", "program": "our DFT code", "energy_above_hull_meV_per_atom": 25, "magnetic_order": "none"}, "run_times": {"this_property": ["Our DFT code, r²SCAN single point with density of states (10 atoms, 270 k-points, 1,584-point k-mesh for the density of states): 55 s on 16 vCPUs (AMD EPYC)."]}}